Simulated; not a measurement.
{"formula": "Ti2Ni2AlBi", "space_group": "I-42d", "property": "point defect", "of": {"defect": "C on Bi's site"}, "method": {"name": "HSE06 supercell at one k-point, with the atoms held where r²SCAN left them after a search in PBEsol, and corrected for its size", "program": "VASP 6.6.1, with our DFT code for the band gap and the permittivities, our DFT code for the step to the valence-band top, and pydefect 0.10.1 for the correction", "known_error": "Only two deep acceptors' levels were checked, which were 0.06 and 0.13 eV deeper than measured. Any check of this hybrid's levels against measurement, here or in the notes, used r²SCAN's step from the supercell's highest filled level to the valence-band top. None was repeated with the hybrid's own step, which is used here. That step is calculated in our DFT code, and is taken to be the same in VASP."}, "notes": ["Charges from +1 to −1 were calculated, in a supercell of 60 atoms whose images lie 11.0 Å apart. There, at one mean-value k-point, away from Γ, VASP relaxed nine defect structures with PBEsol, and then, with r²SCAN, the best at each charge that the defect held. A relaxation stops, often at its first step in the second functional, once it is predicted to gain under 4 meV more in the first or 8 meV in the second, and that gain is counted. One that runs out of steps may have up to 50 meV left. The size correction (after Kumagai and Oba) uses a static permittivity of 30.", "This method has missed carriers that trap themselves on low-spin Co in its oxides, so it may miss one on Ni here, and a level near a band edge may in truth be deeper.", "Only the nearest neighbours are listed, so longer bonds may be left out.", "The remaining notes are on the crystal's structure and ground state.", "Without spin–orbit coupling, the gap in r²SCAN of a compound of Pb, Bi or Po can be far wider than the real one, as it is in PbTe and Bi₂Te₃."], "caution": "Some of these results are doubtful; see the notes after them.", "structure": {"cell": {"a": 5.872, "c": 11.739}, "sites": [["Ti", "8c", 0, 0, 0.2409], ["Ni", "8d", 0.2318, 0.25, 0.125], ["Al", "4a", 0, 0, 0], ["Bi", "4b", 0, 0, 0.5]], "relaxed_in": "r²SCAN", "starting_structure": "a calculated one from the Open Quantum Materials Database"}, "values": {"host_band_gap_eV": 0.66, "stable_charges": [1, 0, -1], "transition_levels": [{"charges": "+1/0", "above_valence_band_eV": 0.14, "below_conduction_band_eV": 0.52}, {"charges": "0/-1", "above_valence_band_eV": 0.2, "below_conduction_band_eV": 0.46}]}, "ground_state": {"method": "r²SCAN", "program": "our DFT code", "energy_above_hull_meV_per_atom": 49, "magnetic_order": "none"}, "notes_on_the_results": {"notes": ["VASP then ran HSE06 on three of the defect's structures and on the perfect cell, with the atoms held. Those are the states that were stable in r²SCAN or might become so, and the hybrid hasn't tested any other charge. The valence-band top is the perfect cell's highest level, moved by HSE06's own step from its k-point to the true top, and the gap of 0.7 eV is HSE06's by our DFT code. These values leave out spin–orbit coupling, which hardly changes the ground state's gap. The step from the perfect cell's highest filled level to the valence-band top is 0.19 eV, by two HSE06 runs in our DFT code on r²SCAN's structures: the perfect supercell at its one k-point, and the crystal's own cell on a k-mesh. Having only one k-point shifts that level, usually downwards through the exact exchange, and counting the step from it cancels that error.", "As the Fermi level rises through the gap, the defect's charge goes from +1 to 0, then −1. (+1/0) lies 0.14 eV above the valence-band top and 0.52 eV below the conduction-band bottom. (0/−1) lies 0.20 eV above the valence-band top and 0.46 eV below the conduction-band bottom.", "Counting from the valence-band top, the study from r²SCAN's energies, in the same gap, has (+1/0) at 0.20 eV; (0/−1) at 0.23 eV. Not all of that study's levels are settled.", "At a charge of −1, it has 4 Ni at 2.36 to 2.41 Å and 6 Ti at 2.67 to 2.92 Å, where Bi had 4 Ni at 2.61 Å and 6 Ti at 2.94 to 3.04 Å. At a charge of 0, with one unpaired electron and 64% of the atoms' spin on four Ti, it has 3 Ni at 2.11 to 2.17 Å and 3 Ti at 2.39 to 2.55 Å, where Bi had 4 Ni at 2.61 Å and 6 Ti at 2.94 to 3.04 Å (of which 3 Ti are now 3.24 to 3.45 Å away and 1 Ni is now 3.30 Å away), and lies 0.7 Å off the site. At a charge of +1, it has 3 Ni at 2.06 to 2.13 Å and 3 Ti at 2.39 to 2.52 Å, where Bi had 4 Ni at 2.61 Å and 6 Ti at 2.94 to 3.04 Å (of which 3 Ti are now 3.31 to 3.57 Å away and 1 Ni is now 3.33 Å away), and lies 0.7 Å off the site.", "The charge 0 is stable by only 0.03 eV, which is within this method's error, so it may not be stable at all."]}, "run_times": {"this_property": ["Our DFT code, r²SCAN single point (12 atoms, 75 k-points): 6 s on 4 vCPUs (AMD EPYC).", "Our DFT code, HSE06 single point with band energies (12 atoms, 75 k-points, bands at 3 k-points): 64 s on 16 vCPUs (AMD EPYC).", "Our DFT code, r²SCAN single point with band energies (12 atoms, 5×5×5 k-mesh, bands at 4 k-points): 17 s on 4 vCPUs (Intel Xeon).", "Our DFT code, r²SCAN DFPT Γ-point phonons, permittivity and Born charges with their ground state (12 atoms, 200 k-points, further k-points of its own for the field's response): 92 s on 16 vCPUs (AMD EPYC).", "pydefect, finite-size charge corrections, 10 runs: 2 to 3 s each on 4 vCPUs (AMD EPYC), summing to 21 s.", "Our DFT code, HSE06 single point of the perfect supercell for the step to the valence-band top (60 atoms, 1 k-point): 39 s on 16 vCPUs (Intel Xeon).", "Our DFT code, HSE06 single point with band edges for the step to the valence-band top (12 atoms, 125 k-points): 46 s on 16 vCPUs (Intel Xeon).", "Its runs, timed or not, include those on the perfect crystal, and the semilocal search for the defect's structures."]}}